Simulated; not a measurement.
{"material": "amorphous SiO₂/largely crystalline HfO₂ with an oxide layer of 75% Ce and 25% Ga", "family": "dipole layers between amorphous silica and largely crystalline hafnia", "design": {"dopant": "Ce", "codopant": "Ga", "share": 25}, "added_cations_1e14_per_cm2": {"Ce": 5.44, "Ga": 1.81}, "method": "Learned potentials made this structure. NEP89 quenched the two films, and PET-MAD relaxed them, and then, with every mass set to 25 u, melted the middle of the stack at 5000 K, held it at 3200 K for 4.5 ps, cooled it to 1400 K in 9 ps and then to 100 K, and relaxed it. r²SCAN at 500 eV (PAW, Γ point, dipole correction) then relaxed it for up to 12 steps, towards 0.12 eV/Å. Atoms tagged 0 stayed where the potentials put them, and those tagged 2 moved as one body. The undoped stacks' and crystalline oxides' values were calculated beforehand in the DFT code, with the same PAW files. A threshold shift is the vacuum step of a blank, which is the same stack with a layer of HfO₂, less this stack's.", "check_against_measurements": "This method missed its check: for six elements, differences between mean shifts were 0.32 V off, where 0.25 was allowed and predicting no change gives 0.44. That supports a large change's direction, and not its size. The other quantities are unchecked. No measured shift was compared for Ce. No measured shift was compared for Ga.", "limits": "There is no silicon channel, gate metal or fixed charge, and the layer was put at the interface by hand. The potentials have no explicit long-range electrostatics. PET-MAD's energies favour large dipoles more than r²SCAN's do, so it probably exaggerates differences between layers. The slab's free faces can set its gap. The melt's height is fixed by an assumed volume for each oxide, which the added thickness mostly repeats.", "note": "This is one small glass. Its step scatters from glass to glass by 0.6 to 1.2 V, depending on the layer, so only the mean of many is a prediction. A state's shares are as the DFT code divides it among the atoms, and another division would give other shares.", "zero_of_the_shifts": "The blank only adds HfO₂ to HfO₂, which should shift nothing, yet its vacuum step lies 0.26 ± 0.05 V from that of the stack with no layer, for an unknown cause. So the zero of these shifts is unsure by about that much, and those from the blank were mostly more negative than the measured ones.", "threshold_shift_of_all_cells_V": {"mean": -0.463, "standard_error": 0.065, "cells": 123, "mean_from_the_stack_with_no_layer": -0.201}, "r2SCAN": {"vacuum_step_hafnia_less_silica_eV": -0.645, "slab_gap_eV": 1.193, "highest_filled_state_shares": {"O": 0.94, "Si": 0.0, "Hf": 0.05, "Ce": 0.01, "Ga": 0.0}, "lowest_empty_state_shares": {"O": 0.04, "Si": 0.0, "Hf": 0.0, "Ce": 0.96, "Ga": 0.0}, "threshold_shift_V": -0.353, "largest_force_left_eV_per_angstrom": 0.065, "dopants": {"Ce": {"effective_coordination_number": 5.27, "oxygen_bond_angstrom": 2.247, "share_of_its_oxygens_on_Si": 0.33, "share_of_its_oxygens_on_Hf": 0.7}, "Ga": {"effective_coordination_number": 4.31, "oxygen_bond_angstrom": 1.875, "share_of_its_oxygens_on_Si": 0.22, "share_of_its_oxygens_on_Hf": 0.67}}, "Si_O_Si_bridges": 40, "oxygens_on_one_Si": 16, "O_O_bonds": 0}, "structure_from_the_learned_potentials": {"cell_angstrom": [10.5, 10.5, 29.0], "elements": "O O Si Si Si Si O Si O O O Si O O O O O O O O Si Si Si Si O O O O O O O Si O O O O O O Si O Si O O O Si Si Si Si O O Si Si Si O O O Si O O O O O O Si Si Si O O O O O O Hf O O O Hf O Hf O O Hf Hf O Hf O O O O Hf O Hf Hf O O O O O O O O O O O O O O O O Hf O O Hf Hf O Hf O O O O Hf Hf Hf O Hf Hf Hf Hf O O O O O O Hf O O O O Hf Hf O O Hf O O Ce Ce Ga O O O O Ce O O O O O O O Ga Ce O Ce Ce O", "tags": "01000011111001110101001001000010001001101101101111101111101100010011000011211122222122212221112211222121211111121222211212121221121122211211212111111111111111111111111", "positions_angstrom": [[1.488, 1.186, 6.881], [3.316, 1.615, 9.35], [5.208, 3.607, 6.225], [2.001, 6.512, 8.446], [0.108, 1.765, 7.576], [2.524, 10.424, 6.655], [9.024, 2.736, 11.032], [6.075, 0.416, 14.442], [2.623, 4.106, 10.212], [2.621, 10.032, 12.366], [6.302, 9.85, 15.615], [10.142, 4.735, 7.876], [2.964, 9.984, 8.174], [8.423, 7.89, 10.613], [4.748, 10.299, 10.472], [5.078, 10.261, 13.214], [0.076, 7.246, 5.082], [0.238, 3.334, 19.024], [6.92, 10.474, 6.094], [4.052, 2.368, 11.696], [5.449, 0.636, 6.428], [6.545, 5.991, 6.367], [2.468, 5.421, 11.208], [3.738, 6.014, 6.09], [5.057, 3.62, 7.842], [6.731, 3.776, 9.835], [7.717, 6.801, 5.611], [5.443, 2.107, 5.748], [2.614, 6.814, 5.258], [1.752, 9.341, 5.723], [2.338, 6.662, 10.057], [5.653, 4.68, 8.905], [9.348, 0.839, 7.066], [1.266, 7.563, 7.45], [6.049, 8.146, 9.693], [9.539, 5.99, 7.055], [3.376, 6.123, 7.675], [3.659, 5.106, 12.286], [8.288, 4.077, 10.33], [9.103, 8.836, 6.196], [3.88, 9.118, 12.804], [0.101, 1.634, 9.188], [10.342, 3.314, 7.095], [10.315, 0.529, 11.796], [2.204, 3.246, 15.303], [9.23, 7.217, 6.011], [2.898, 2.561, 10.575], [5.31, 7.142, 10.762], [4.92, 5.725, 9.96], [9.085, 4.362, 8.996], [10.372, 1.745, 10.775], [4.172, 0.146, 9.053], [0.538, 5.4, 13.69], [6.383, 6.683, 11.879], [8.468, 5.325, 11.296], [1.185, 2.531, 16.354], [8.011, 6.814, 11.791], [7.96, 9.428, 8.291], [1.414, 2.241, 11.32], [7.457, 10.352, 10.596], [6.523, 4.466, 5.799], [3.907, 4.44, 5.662], [3.986, 0.092, 5.908], [7.484, 8.957, 9.776], [1.427, 7.761, 5.833], [8.323, 10.082, 6.864], [1.602, 4.562, 14.592], [1.138, 5.596, 12.161], [5.176, 6.732, 5.9], [1.083, 5.178, 8.486], [6.45, 5.825, 8.018], [5.37, 0.556, 8.047], [6.791, 2.698, 16.836], [3.348, 3.836, 16.311], [7.529, 4.182, 22.096], [0.377, 6.768, 14.574], [0.232, 6.671, 19.772], [8.524, 1.658, 16.022], [7.53, 7.963, 23.475], [0.534, 6.716, 21.894], [4.029, 4.188, 22.106], [5.78, 5.298, 22.379], [4.028, 7.966, 23.481], [5.12, 5.024, 14.686], [5.78, 0.054, 22.388], [0.529, 4.187, 22.105], [9.279, 1.417, 23.868], [6.036, 7.399, 18.812], [2.278, 1.422, 23.875], [4.029, 2.718, 23.499], [5.78, 1.419, 23.865], [10.376, 0.908, 16.062], [7.306, 1.419, 19.727], [5.568, 1.49, 18.052], [2.28, 9.114, 23.912], [2.279, 3.866, 23.918], [3.58, 10.021, 16.951], [5.652, 1.888, 15.027], [9.276, 3.862, 23.917], [0.532, 9.441, 22.095], [4.022, 1.469, 21.912], [9.28, 5.376, 20.268], [2.278, 6.672, 23.859], [5.862, 2.77, 20.319], [7.528, 1.464, 21.91], [10.388, 1.76, 14.184], [2.357, 0.293, 20.144], [3.658, 5.781, 17.985], [7.934, 2.816, 18.473], [2.257, 9.498, 18.481], [8.974, 7.606, 18.994], [4.017, 6.717, 21.895], [10.358, 7.346, 16.366], [0.531, 7.964, 23.48], [5.781, 9.11, 23.907], [2.279, 0.06, 22.393], [7.529, 9.437, 22.089], [7.542, 4.009, 15.293], [6.144, 4.563, 17.396], [4.028, 9.441, 22.095], [4.571, 3.661, 13.348], [0.529, 2.717, 23.5], [4.406, 1.694, 19.798], [9.28, 6.667, 23.847], [9.382, 9.515, 18.643], [9.279, 5.298, 22.379], [2.279, 5.304, 22.384], [4.206, 6.645, 19.709], [2.651, 2.691, 19.422], [5.782, 3.864, 23.918], [5.693, 5.416, 20.285], [1.339, 10.365, 14.901], [5.778, 6.67, 23.846], [0.531, 1.469, 21.913], [7.529, 2.715, 23.496], [5.675, 0.137, 20.291], [6.37, 3.193, 12.61], [9.278, 9.107, 23.905], [9.677, 4.539, 13.637], [1.399, 0.881, 13.101], [9.281, 0.054, 22.388], [2.185, 5.748, 20.137], [7.528, 6.711, 21.891], [0.743, 1.647, 19.804], [9.708, 9.345, 16.634], [8.379, 7.108, 13.312], [7.435, 5.731, 19.01], [1.919, 4.284, 18.176], [2.638, 9.18, 15.534], [3.539, 8.39, 14.204], [0.556, 0.48, 18.099], [9.363, 0.53, 20.175], [8.492, 6.564, 16.512], [6.151, 1.212, 11.456], [0.712, 8.604, 19.426], [2.804, 2.368, 14.048], [1.688, 8.277, 16.834], [3.779, 8.524, 19.196], [5.586, 7.134, 16.189], [7.551, 10.224, 18.44], [7.315, 0.755, 13.403], [4.7, 5.385, 16.498], [5.659, 9.218, 17.582], [4.234, 7.981, 11.664], [8.44, 2.789, 13.893], [7.113, 6.262, 14.955], [0.507, 6.043, 17.832]]}, "structure_after_r2SCAN": {"cell_angstrom": [10.5, 10.5, 29.0], "elements": "O O Si Si Si Si O Si O O O Si O O O O O O O O Si Si Si Si O O O O O O O Si O O O O O O Si O Si O O O Si Si Si Si O O Si Si Si O O O Si O O O O O O Si Si Si O O O O O O Hf O O O Hf O Hf O O Hf Hf O Hf O O O O Hf O Hf Hf O O O O O O O O O O O O O O O O Hf O O Hf Hf O Hf O O O O Hf Hf Hf O Hf Hf Hf Hf O O O O O O Hf O O O O Hf Hf O O Hf O O Ce Ce Ga O O O O Ce O O O O O O O Ga Ce O Ce Ce O", "tags": "01000011111001110101001001000010001001101101101111101111101100010011000011211122222122212221112211222121211111121222211212121221121122211211212111111111111111111111111", "positions_angstrom": [[1.488, 1.186, 6.881], [3.318, 1.599, 9.334], [5.208, 3.607, 6.225], [2.001, 6.512, 8.446], [0.108, 1.765, 7.576], [2.524, 10.424, 6.655], [9.013, 2.718, 11.01], [6.075, 0.304, 14.367], [2.651, 4.078, 10.15], [2.606, 9.97, 12.264], [6.303, 9.697, 15.492], [10.142, 4.735, 7.876], [2.964, 9.984, 8.174], [8.459, 7.866, 10.588], [4.753, 10.262, 10.455], [5.058, 10.201, 13.139], [0.076, 7.246, 5.082], [0.104, 3.199, 18.833], [6.92, 10.474, 6.094], [4.039, 2.336, 11.659], [5.449, 0.636, 6.428], [6.545, 5.991, 6.367], [2.483, 5.383, 11.154], [3.738, 6.014, 6.09], [5.057, 3.62, 7.842], [6.732, 3.772, 9.828], [7.717, 6.801, 5.611], [5.443, 2.107, 5.748], [2.614, 6.814, 5.258], [1.752, 9.341, 5.723], [2.346, 6.652, 10.048], [5.653, 4.68, 8.905], [9.348, 0.839, 7.066], [1.266, 7.563, 7.45], [6.081, 8.124, 9.674], [9.539, 5.99, 7.055], [3.376, 6.123, 7.675], [3.659, 5.069, 12.242], [8.284, 4.067, 10.323], [9.103, 8.836, 6.196], [3.862, 9.073, 12.723], [0.108, 1.648, 9.174], [10.342, 3.314, 7.095], [10.306, 0.462, 11.684], [2.191, 3.096, 15.21], [9.23, 7.217, 6.011], [2.882, 2.541, 10.551], [5.338, 7.123, 10.737], [4.923, 5.716, 9.955], [9.086, 4.375, 8.999], [10.364, 1.737, 10.749], [4.172, 0.146, 9.053], [0.57, 5.288, 13.605], [6.411, 6.699, 11.868], [8.456, 5.301, 11.308], [1.143, 2.401, 16.238], [8.044, 6.811, 11.778], [7.96, 9.428, 8.291], [1.396, 2.243, 11.301], [7.488, 10.33, 10.582], [6.523, 4.466, 5.799], [3.907, 4.44, 5.662], [3.986, 0.092, 5.908], [7.51, 8.936, 9.768], [1.427, 7.761, 5.833], [8.323, 10.082, 6.864], [1.64, 4.445, 14.506], [1.134, 5.493, 12.074], [5.176, 6.732, 5.9], [1.083, 5.178, 8.486], [6.45, 5.825, 8.018], [5.37, 0.556, 8.047], [6.707, 2.619, 16.744], [3.36, 3.655, 16.197], [7.399, 4.003, 21.924], [0.419, 6.67, 14.452], [0.119, 6.554, 19.621], [8.466, 1.587, 15.909], [7.4, 7.784, 23.303], [0.405, 6.537, 21.721], [3.9, 4.009, 21.933], [5.65, 5.12, 22.207], [3.898, 7.787, 23.308], [5.075, 4.99, 14.607], [5.65, -0.124, 22.215], [0.4, 4.008, 21.933], [9.15, 1.238, 23.695], [5.909, 7.312, 18.779], [2.149, 1.243, 23.703], [3.9, 2.539, 23.327], [5.65, 1.24, 23.693], [10.303, 0.783, 15.936], [7.173, 1.261, 19.583], [5.49, 1.374, 17.906], [2.15, 8.935, 23.74], [2.15, 3.688, 23.746], [3.503, 9.941, 16.84], [5.634, 1.771, 14.95], [9.146, 3.683, 23.745], [0.403, 9.262, 21.923], [3.892, 1.29, 21.74], [9.171, 5.231, 20.096], [2.148, 6.493, 23.686], [5.729, 2.609, 20.191], [7.398, 1.285, 21.738], [10.337, 1.663, 14.078], [2.235, 0.156, 19.988], [3.522, 5.679, 17.828], [7.836, 2.665, 18.367], [2.155, 9.391, 18.34], [8.835, 7.515, 18.94], [3.888, 6.538, 21.722], [10.318, 7.26, 16.205], [0.402, 7.785, 23.308], [5.652, 8.931, 23.735], [2.15, -0.119, 22.22], [7.4, 9.258, 21.916], [7.5, 3.985, 15.23], [6.063, 4.475, 17.312], [3.898, 9.262, 21.923], [4.526, 3.599, 13.304], [0.4, 2.538, 23.327], [4.276, 1.555, 19.642], [9.151, 6.488, 23.675], [9.28, 9.397, 18.499], [9.15, 5.119, 22.207], [2.149, 5.125, 22.212], [4.061, 6.509, 19.574], [2.512, 2.567, 19.285], [5.653, 3.685, 23.746], [5.547, 5.252, 20.114], [1.278, 10.243, 14.793], [5.648, 6.491, 23.673], [0.402, 1.29, 21.74], [7.4, 2.536, 23.323], [5.534, -0.03, 20.091], [6.337, 3.144, 12.586], [9.148, 8.928, 23.733], [9.709, 4.442, 13.564], [1.356, 0.777, 13.026], [9.151, -0.125, 22.216], [2.052, 5.594, 19.966], [7.398, 6.532, 21.719], [0.633, 1.537, 19.654], [9.632, 9.237, 16.483], [8.409, 7.109, 13.296], [7.322, 5.671, 18.947], [1.786, 4.159, 18.009], [2.595, 9.085, 15.421], [3.531, 8.316, 14.11], [0.45, 0.373, 17.953], [9.246, 0.374, 20.011], [8.416, 6.564, 16.371], [6.147, 1.162, 11.438], [0.61, 8.462, 19.224], [2.768, 2.219, 13.954], [1.63, 8.156, 16.684], [3.628, 8.377, 19.063], [5.492, 7.064, 16.178], [7.439, 10.069, 18.27], [7.299, 0.671, 13.32], [4.62, 5.279, 16.409], [5.568, 9.087, 17.484], [4.234, 7.937, 11.602], [8.411, 2.75, 13.857], [7.023, 6.251, 14.865], [0.376, 5.938, 17.676]]}, "run_times": ["melt and quench of 2 cells with the learned potential PET-MAD, 64 runs (167 atoms): 2,063 to 5,001 s each on 4 vCPUs (AMD EPYC, Intel Xeon).", "r²SCAN relaxation, 128 runs (167 atoms): 434 to 13,799 s each on 16 vCPUs (AMD EPYC, Intel Xeon).", "HSE06 single point, 4 runs (167 atoms): 563 to 1,136 s each on 16 vCPUs (AMD EPYC, Intel Xeon)."]}